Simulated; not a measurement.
{"formula": "K3Pb2NpSe6", "space_group": "C2/m", "property": "Bader charges", "method": {"name": "r²SCAN+rVV10, with Bader's analysis of the density", "program": "our DFT code", "known_error": "In our tests on over 100 crystals, our DFT code's and VASP's mean charges of an element differed by 0.01 e in the median, and by about 0.3 e at most, in perchlorates, where our DFT code's match a calculation with all the electrons."}, "notes": ["A Bader charge is not an oxidation state: in a salt it's usually smaller, and in an alloy it also counts how the atoms share the space.", "Our own script averages the atoms' charges, and gives any maximum of the density on a bond between two like atoms of a non-metal or metalloid to those atoms.", "Electrons between the atoms, as in an electride, count as an atom's unless the density has a maximum there.", "The values leave out spin–orbit coupling.", "The remaining notes are on the crystal's structure and ground state.", "A partly filled 5f shell has several states in r²SCAN, and a calculation can end in one that is up to 0.1 eV per atom above the lowest, with another gap and another ranking of the magnetic orders.", "The ground state's moments on neptunium are the spins alone, without the orbital moments that spin–orbit coupling brings. The real moments on neptunium, and their order, may be quite different, or they may vanish.", "r²SCAN+rVV10 can give a metal moments that are too large, or that the real one lacks, and can choose the wrong order."], "values": {"mean_charges_e": {"K": 0.8, "Pb": 0.97, "Np": 1.91, "Se": -1.04}, "mean_basin_volumes_Å3": {"K": 21.7, "Pb": 25.3, "Np": 20.3, "Se": 37.7}}, "structure": {"cell": {"a": 7.483, "b": 12.908, "c": 7.904, "beta": 108.3}, "sites": [["K", "2a", 0, 0, 0], ["K", "4g", 0, 0.3254, 0], ["Pb", "4h", 0, 0.1654, 0.5], ["Np", "2d", 0, 0.5, 0.5], ["Se", "4i", 0.2612, 0, 0.7142], ["Se", "8j", 0.2262, 0.3437, 0.7114]], "relaxed_in": "r²SCAN+rVV10", "starting_structure": "a calculated one from the Alexandria database"}, "ground_state": {"method": "r²SCAN+rVV10", "program": "our DFT code", "energy_above_hull_meV_per_atom": 9, "magnetic_order": "antiferromagnetic"}, "notes_on_the_results": {"notes": ["The remaining notes are on the crystal's structure and ground state.", "The ground state's Fermi level lies about 0.3 eV below a gap of about 0.8 eV, with 2 holes between them for every 24 atoms. r²SCAN puts the filled 5f levels of neptunium too high and the empty ones too low, which can close a gap."]}, "run_times": {"this_property": ["Our DFT code, r²SCAN+rVV10 single point with Bader charges (24 atoms, 144 k-points, spin-polarised): 2.8 min on 16 vCPUs (Intel Xeon)."]}}